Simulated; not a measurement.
{"formula": "FeTa4S8", "space_group": "P6_3/mmc", "property": "electric field gradients and quadrupole couplings", "method": {"name": "r²SCAN", "program": "dft", "known_error": "In our tests on 74 crystals, none a known magnet or with a U, 83 quadrupole couplings lay typically 10% from the measured ones, but small ones can be far off, and in four salts with nearly degenerate d orbitals Fe's Mössbauer splittings were mostly 1.6 to 3 times too large."}, "notes": ["The gradients are for atoms at rest. Vzz is the tensor's principal value of largest size. A coupling is the size of eQVzz/h, for the isotope's tabulated quadrupole moment Q (Stone, IAEA, INDC(NDS)-0833, 2021). A site's number counts its element's sites in the structure's order.", "Spin–orbit coupling is left out, which can move the gradients at and beside Ta. In our tests it moved some heavy elements' by next to nothing, and Bi's in Bi₂Se₃ by over half.", "The remaining notes are on the crystal's structure and ground state.", "Without a U, r²SCAN can turn an insulating sulfide or selenide with moments into a metal, as r²SCAN did GaV₄S₈ in our tests, though most such metals had no gap in HSE06 either.", "r²SCAN can give a metal moments that are too large, or that the real one lacks, and can choose the wrong order."], "caution": "Some of these results are doubtful; see the notes after them.", "values": {"sites": {"Fe": {"Vzz_1e21_V_per_m2": null}, "Ta1": {"Vzz_1e21_V_per_m2": -7.75, "asymmetry": 0.14, "isotope": "181Ta", "quadrupole_coupling_size_MHz": 594, "highest_NQR_line_MHz": 127}, "Ta2": {"Vzz_1e21_V_per_m2": -10.0, "asymmetry": 0.32, "isotope": "181Ta", "quadrupole_coupling_size_MHz": 770, "highest_NQR_line_MHz": 163}, "S1": {"Vzz_1e21_V_per_m2": -2.29, "asymmetry": 0.06, "Vzz_axis": "at 47° to its shortest bond (to Ta)", "isotope": "33S", "quadrupole_coupling_size_MHz": 3.85, "highest_NQR_line_MHz": 1.92}, "S2": {"Vzz_1e21_V_per_m2": 3.18, "asymmetry": 0.68, "Vzz_axis": "at 18° to its shortest bond (to Fe)", "isotope": "33S", "quadrupole_coupling_size_MHz": 5.34, "highest_NQR_line_MHz": 2.87}}}, "structure": {"cell": {"a": 6.66, "c": 12.291}, "sites": [["Fe", "2a", 0, 0, 0], ["Ta", "2b", 0, 0, 0.25], ["Ta", "6h", 0.4936, 0.9872, 0.25], ["S", "4f", "1/3", "2/3", 0.1201], ["S", "12k", 0.1675, 0.335, 0.6239]], "relaxed_in": "r²SCAN", "starting_structure": "a calculated one from the Materials Project"}, "ground_state": {"method": "r²SCAN", "program": "dft", "energy_above_hull_meV_per_atom": 0, "magnetic_order": "ferromagnetic"}, "notes_on_the_results": {"notes": ["In 10²¹ V/m², Vzz comes out as +12.7 (asymmetry 0.21) at Fe. That isn't given as a value, since it changes much with the k-points.", "At S1, a coarser mesh of k-points changes the gradient by 16%.", "At S2, a coarser mesh of k-points changes the gradient by 15%.", "By Löwdin's projections, S1's p orbital along the axis of Vzz holds 1.53 electrons, and the two across it 1.45 each on average; S2's p orbital along the axis of Vzz holds 1.50 electrons, and the two across it 1.53 each on average. These counts move charge from anions to cations, so they compare only between sites with like neighbours, and to about 0.03 electron. In our tests an imbalance of under 0.2 electron followed the gradient poorly.", "At Ta1 and Ta2, a coarser mesh of k-points may change the gradient by up to a quarter, or by 0.04 × 10²¹ V/m² where it is small.", "The gradients are those of the magnetic state, whose order, uneven filling of the orbitals or slight distortion can give a site a gradient or an asymmetry that the structure's symmetry forbids. Where it makes a site's atoms differ, the largest is given. Vzz runs from +2.83 to +3.18 at S2. An NQR line leaves out the hyperfine field of that order, which would split it.", "The remaining notes are on the crystal's structure and ground state.", "A distortion to a lower symmetry shifts atoms by up to 0.03 Å, which is averaged out in the structure that is given."]}, "run_times": {"this_property": ["r²SCAN single point with electric field gradients, 2 runs (26 atoms, spin-polarised): 8.6 min (120 k-points) and 12 min (216 k-points) on 16 vCPUs (AMD EPYC).", "r²SCAN single point (26 atoms, 180 k-points, spin-polarised): 84 s on 16 vCPUs (AMD EPYC).", "Together these used 5.8 vCPU-hours."]}}